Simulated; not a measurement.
{"material": "amorphous SiO₂/largely crystalline HfO₂ with an oxide layer of 50% Ge and 50% La", "family": "dipole layers between amorphous silica and largely crystalline hafnia", "design": {"dopant": "Ge", "codopant": "La", "share": 50}, "added_cations_1e14_per_cm2": {"Ge": 3.63, "La": 3.63}, "method": "Learned potentials made this structure. NEP89 quenched the two films, and PET-MAD relaxed them, and then, with every mass set to 25 u, melted the middle of the stack at 5000 K, held it at 3200 K for 4.5 ps, cooled it to 1400 K in 9 ps and then to 100 K, and relaxed it. r²SCAN at 500 eV (PAW, Γ point, dipole correction) then relaxed it for up to 12 steps, towards 0.12 eV/Å. Atoms tagged 0 stayed where the potentials put them, and those tagged 2 moved as one body. The undoped stacks' and crystalline oxides' values were calculated beforehand in the DFT code, with the same PAW files. A threshold shift is the vacuum step of a blank, which is the same stack with a layer of HfO₂, less this stack's.", "check_against_measurements": "This method missed its check: for six elements, differences between mean shifts were 0.32 V off, where 0.25 was allowed and predicting no change gives 0.44. That supports a large change's direction, and not its size. The other quantities are unchecked. No measured shift was compared for Ge.", "limits": "There is no silicon channel, gate metal or fixed charge, and the layer was put at the interface by hand. The potentials have no explicit long-range electrostatics. PET-MAD's energies favour large dipoles more than r²SCAN's do, so it probably exaggerates differences between layers. The slab's free faces can set its gap. The melt's height is fixed by an assumed volume for each oxide, which the added thickness mostly repeats.", "note": "This is one small glass. Its step scatters from glass to glass by 0.6 to 1.2 V, depending on the layer, so only the mean of many is a prediction. A state's shares are as the DFT code divides it among the atoms, and another division would give other shares.", "zero_of_the_shifts": "The blank only adds HfO₂ to HfO₂, which should shift nothing, yet its vacuum step lies 0.26 ± 0.05 V from that of the stack with no layer, for an unknown cause. So the zero of these shifts is unsure by about that much, and those from the blank were mostly more negative than the measured ones.", "threshold_shift_of_all_cells_V": {"mean": -0.325, "standard_error": 0.071, "cells": 128, "mean_from_the_stack_with_no_layer": -0.06}, "r2SCAN": {"vacuum_step_hafnia_less_silica_eV": -2.824, "slab_gap_eV": 3.243, "highest_filled_state_shares": {"O": 0.94, "Si": 0.03, "Hf": 0.0, "La": 0.03, "Ge": 0.0}, "lowest_empty_state_shares": {"O": 0.4, "Si": 0.0, "Hf": 0.6, "La": 0.0, "Ge": 0.0}, "threshold_shift_V": 2.056, "largest_force_left_eV_per_angstrom": 0.143, "dopants": {"Ge": {"effective_coordination_number": 4.2, "oxygen_bond_angstrom": 1.774, "share_of_its_oxygens_on_Si": 0.47, "share_of_its_oxygens_on_Hf": 0.47}, "La": {"effective_coordination_number": 4.76, "oxygen_bond_angstrom": 2.391, "share_of_its_oxygens_on_Si": 0.62, "share_of_its_oxygens_on_Hf": 0.46}}, "Si_O_Si_bridges": 39, "oxygens_on_one_Si": 19, "O_O_bonds": 0}, "structure_from_the_learned_potentials": {"cell_angstrom": [10.5, 10.5, 29.0], "elements": "O Si Si O O Si Si O O Si O O O O O O Si Si O O O O O Si O O O O O Si O O Si Si Si O O O O O Si O Si O O Si O Si O O O O O O Si Si Si O Si O Si O O O O O Si Si Si O O O O O Hf O O O O O Hf O Hf O Hf O O O O Hf O O O O O Hf O Hf Hf O Hf O O Hf Hf O O O O Hf O O Hf O O Hf Hf O Hf Hf O Hf Hf O O O Hf O O O O Hf O Hf O O Hf Hf O O O O O O La O Ge O O Ge Ge La O O O O O O O O O La O Ge La O", "tags": "1000100101101101111100110000111110100111001011001001100111001011001001112222122121212212112222211222212112121122122112121111112121122112221111111111111111111111111111", "positions_angstrom": [[2.48, 0.189, 12.212], [0.858, 0.258, 6.479], [0.683, 7.931, 6.132], [0.767, 7.976, 7.762], [6.3, 1.319, 12.826], [5.648, 7.048, 6.386], [1.409, 3.101, 6.544], [2.268, 7.169, 12.815], [6.904, 7.275, 5.334], [0.082, 5.844, 14.897], [8.749, 7.612, 11.111], [8.52, 2.298, 8.007], [7.885, 9.98, 11.453], [9.82, 1.941, 16.476], [2.857, 6.079, 7.851], [4.406, 9.572, 11.12], [1.383, 6.159, 11.862], [7.46, 1.011, 11.785], [7.69, 5.37, 11.756], [1.916, 9.16, 10.107], [10.346, 3.455, 6.286], [1.143, 9.414, 5.597], [4.53, 8.605, 16.214], [9.207, 9.123, 11.035], [4.306, 6.373, 5.73], [8.108, 4.556, 6.785], [7.948, 8.412, 7.418], [8.141, 2.042, 5.534], [8.896, 1.512, 12.569], [7.967, 2.854, 9.453], [8.609, 1.186, 19.758], [1.889, 6.633, 10.3], [3.704, 4.376, 11.095], [8.178, 8.204, 5.798], [5.204, 8.46, 10.276], [1.36, 10.481, 8.002], [1.685, 6.778, 5.604], [3.095, 0.86, 9.616], [6.341, 9.245, 9.414], [10.368, 5.676, 11.057], [8.206, 0.493, 6.087], [6.148, 6.028, 7.534], [8.681, 0.833, 16.031], [6.993, 0.261, 7.182], [10.246, 9.464, 12.291], [2.967, 10.217, 10.748], [1.627, 2.932, 8.132], [8.802, 3.104, 6.61], [9.94, 9.407, 9.612], [5.395, 8.51, 7.115], [6.852, 3.969, 9.036], [9.088, 3.566, 10.326], [4.19, 5.55, 10.114], [9.749, 0.4, 6.602], [2.838, 5.842, 6.257], [2.224, 2.252, 9.535], [8.808, 6.046, 10.695], [2.292, 4.687, 11.907], [6.639, 9.308, 7.851], [1.596, 1.596, 5.911], [2.401, 0.85, 13.659], [2.412, 4.269, 5.972], [4.099, 7.872, 9.255], [7.262, 1.705, 10.346], [9.667, 7.594, 5.608], [8.064, 9.692, 5.092], [3.178, 6.555, 9.355], [0.899, 9.18, 8.853], [7.376, 5.182, 8.103], [8.37, 6.004, 9.118], [10.067, 7.254, 15.47], [3.435, 3.176, 10.109], [4.602, 6.56, 22.096], [4.272, 8.31, 23.907], [3.123, 10.06, 23.481], [7.08, 4.81, 23.861], [8.529, 4.919, 20.409], [9.525, 8.313, 23.904], [7.123, 10.064, 21.901], [1.552, 5.562, 15.619], [0.459, 1.31, 22.375], [9.13, 10.3, 14.858], [5.716, 4.809, 22.382], [8.385, 8.305, 19.406], [3.126, 3.06, 23.479], [1.828, 4.816, 23.857], [8.52, 5.914, 18.12], [7.129, 6.554, 21.899], [6.576, 4.405, 16.17], [7.343, 9.974, 19.758], [4.599, 3.06, 22.088], [4.598, 10.063, 22.096], [9.85, 6.564, 22.091], [1.827, 1.31, 23.847], [9.524, 4.816, 23.907], [2.031, 10.083, 19.728], [3.356, 1.228, 19.912], [8.379, 6.56, 23.484], [5.714, 1.312, 22.386], [9.522, 1.306, 23.903], [8.377, 3.061, 23.489], [3.021, 5.003, 19.462], [1.874, 3.064, 21.895], [2.363, 3.061, 19.809], [4.62, 8.252, 18.369], [7.129, 3.061, 21.903], [1.324, 3.164, 18.094], [9.85, 3.064, 22.099], [9.192, 3.419, 18.49], [2.28, 4.958, 17.367], [9.843, 10.06, 22.086], [7.083, 8.31, 23.853], [10.179, 1.416, 18.456], [1.874, 10.057, 21.894], [1.878, 6.56, 21.894], [7.536, 3.036, 19.904], [8.351, 3.654, 16.517], [4.268, 1.315, 23.907], [4.885, 1.306, 18.51], [3.126, 6.559, 23.482], [3.306, 8.434, 19.932], [5.409, 4.564, 17.82], [2.032, 6.789, 19.782], [3.375, 10.177, 17.93], [0.655, 4.681, 20.306], [2.915, 7.013, 17.881], [0.464, 4.814, 22.38], [5.923, 9.962, 18.363], [1.83, 8.312, 23.851], [4.004, 4.969, 16.408], [0.745, 8.349, 20.2], [8.377, 10.06, 23.483], [7.08, 1.314, 23.862], [7.234, 6.548, 19.742], [5.976, 8.247, 20.247], [4.27, 4.806, 23.902], [0.463, 8.314, 22.376], [5.712, 8.312, 22.383], [6.581, 2.788, 18.143], [6.071, 1.361, 20.243], [6.065, 4.679, 19.994], [0.832, 1.421, 20.188], [0.684, 10.202, 18.208], [3.989, 3.112, 18.311], [10.48, 3.391, 12.057], [0.59, 6.096, 18.304], [3.84, 10.214, 16.161], [4.813, 1.15, 16.31], [5.553, 6.232, 13.785], [9.907, 0.273, 13.356], [9.808, 5.041, 19.143], [5.435, 2.741, 14.337], [9.554, 4.635, 15.364], [3.31, 2.126, 13.905], [8.582, 10.467, 17.413], [5.017, 4.319, 12.102], [2.705, 10.18, 14.823], [0.791, 1.266, 13.786], [5.847, 7.352, 11.244], [1.04, 2.158, 10.593], [0.359, 5.615, 13.322], [3.565, 6.905, 14.609], [7.57, 1.938, 15.576], [6.053, 5.878, 12.171], [9.836, 8.178, 17.491], [5.792, 6.588, 18.217]]}, "structure_after_r2SCAN": {"cell_angstrom": [10.5, 10.5, 29.0], "elements": "O Si Si O O Si Si O O Si O O O O O O Si Si O O O O O Si O O O O O Si O O Si Si Si O O O O O Si O Si O O Si O Si O O O O O O Si Si Si O Si O Si O O O O O Si Si Si O O O O O Hf O O O O O Hf O Hf O Hf O O O O Hf O O O O O Hf O Hf Hf O Hf O O Hf Hf O O O O Hf O O Hf O O Hf Hf O Hf Hf O Hf Hf O O O Hf O O O O Hf O Hf O O Hf Hf O O O O O O La O Ge O O Ge Ge La O O O O O O O O O La O Ge La O", "tags": "1000100101101101111100110000111110100111001011001001100111001011001001112222122121212212112222211222212112121122122112121111112121122112221111111111111111111111111111", "positions_angstrom": [[2.526, 0.237, 12.151], [0.858, 0.258, 6.479], [0.683, 7.931, 6.132], [0.767, 7.976, 7.762], [6.321, 1.308, 12.763], [5.648, 7.048, 6.386], [1.409, 3.101, 6.544], [2.408, 7.172, 12.704], [6.904, 7.275, 5.334], [0.298, 5.929, 14.72], [8.841, 7.574, 11.116], [8.52, 2.298, 8.007], [7.919, 9.939, 11.465], [9.903, 1.953, 16.299], [2.857, 6.079, 7.851], [4.428, 9.554, 11.13], [1.49, 6.159, 11.765], [7.494, 0.981, 11.742], [7.782, 5.347, 11.696], [1.923, 9.175, 10.103], [10.346, 3.455, 6.286], [1.143, 9.414, 5.597], [4.807, 8.865, 15.967], [9.244, 9.098, 11.02], [4.306, 6.373, 5.73], [8.108, 4.556, 6.785], [7.948, 8.412, 7.418], [8.141, 2.042, 5.534], [8.926, 1.512, 12.509], [7.963, 2.84, 9.438], [8.949, 1.534, 19.416], [1.944, 6.681, 10.24], [3.781, 4.362, 10.967], [8.178, 8.204, 5.798], [5.239, 8.474, 10.255], [1.36, 10.481, 8.002], [1.685, 6.778, 5.604], [3.17, 0.84, 9.556], [6.367, 9.28, 9.416], [10.457, 5.634, 10.91], [8.206, 0.493, 6.087], [6.148, 6.028, 7.534], [8.726, 0.863, 15.898], [6.993, 0.261, 7.182], [10.317, 9.464, 12.238], [3.004, 10.218, 10.702], [1.627, 2.932, 8.132], [8.802, 3.104, 6.61], [9.938, 9.409, 9.591], [5.395, 8.51, 7.115], [6.852, 3.969, 9.036], [9.095, 3.533, 10.306], [4.258, 5.577, 10.041], [9.749, 0.4, 6.602], [2.838, 5.842, 6.257], [2.287, 2.228, 9.478], [8.899, 6.026, 10.631], [2.386, 4.684, 11.79], [6.639, 9.308, 7.851], [1.596, 1.596, 5.911], [2.444, 0.979, 13.549], [2.412, 4.269, 5.972], [4.135, 7.912, 9.226], [7.277, 1.662, 10.304], [9.667, 7.594, 5.608], [8.064, 9.692, 5.092], [3.232, 6.589, 9.311], [0.899, 9.18, 8.853], [7.376, 5.182, 8.103], [8.39, 6.01, 9.083], [10.378, 7.374, 15.264], [3.517, 3.167, 9.982], [4.923, 6.844, 21.796], [4.593, 8.593, 23.607], [3.444, 10.344, 23.181], [7.402, 5.094, 23.56], [8.818, 5.191, 20.111], [9.846, 8.596, 23.604], [7.444, 10.347, 21.601], [1.79, 5.598, 15.36], [0.78, 1.594, 22.074], [9.259, 10.29, 14.793], [6.037, 5.093, 22.082], [8.697, 8.614, 19.259], [3.447, 3.343, 23.178], [2.149, 5.099, 23.557], [8.853, 6.378, 17.923], [7.45, 6.838, 21.599], [6.845, 4.648, 15.899], [7.67, 10.297, 19.372], [4.92, 3.344, 21.788], [4.919, 10.346, 21.796], [10.172, 6.847, 21.791], [2.148, 1.594, 23.547], [9.845, 5.099, 23.607], [2.296, 10.31, 19.431], [3.677, 1.476, 19.642], [8.7, 6.844, 23.184], [6.035, 1.596, 22.086], [9.843, 1.59, 23.602], [8.699, 3.345, 23.189], [3.305, 5.244, 19.223], [2.195, 3.348, 21.594], [2.716, 3.298, 19.566], [4.899, 8.496, 18.109], [7.45, 3.344, 21.603], [1.609, 3.329, 17.866], [10.171, 3.348, 21.799], [9.471, 3.782, 18.128], [2.576, 5.149, 17.109], [10.165, 10.344, 21.786], [7.404, 8.593, 23.553], [10.595, 1.828, 18.221], [2.195, 10.341, 21.594], [2.199, 6.843, 21.594], [7.836, 3.339, 19.605], [8.508, 3.693, 16.22], [4.589, 1.598, 23.606], [5.154, 1.576, 18.232], [3.447, 6.843, 23.182], [3.582, 8.666, 19.66], [5.705, 4.858, 17.526], [2.307, 7.027, 19.473], [3.567, 10.39, 17.687], [0.926, 5.004, 20.011], [3.208, 7.229, 17.594], [0.786, 5.098, 22.08], [6.096, 10.237, 18.128], [2.152, 8.596, 23.551], [4.283, 5.227, 16.15], [1.039, 8.609, 19.892], [8.698, 10.343, 23.183], [7.401, 1.598, 23.562], [7.536, 6.872, 19.467], [6.252, 8.516, 19.947], [4.592, 5.09, 23.601], [0.784, 8.597, 22.076], [6.033, 8.595, 22.082], [6.88, 3.047, 17.839], [6.395, 1.662, 19.941], [6.358, 4.946, 19.695], [1.186, 1.696, 19.957], [0.885, 10.52, 17.961], [4.264, 3.398, 18.027], [10.547, 3.405, 11.964], [0.908, 6.316, 17.968], [4.03, 10.428, 15.944], [4.954, 1.397, 16.077], [5.656, 6.107, 13.663], [9.978, 0.294, 13.263], [10.083, 5.367, 18.833], [5.501, 2.898, 14.096], [9.778, 4.722, 15.184], [3.337, 2.272, 13.758], [8.52, 10.48, 17.241], [5.132, 4.272, 11.921], [2.778, 10.348, 14.738], [0.828, 1.337, 13.694], [5.917, 7.359, 11.193], [1.141, 2.124, 10.579], [0.465, 5.692, 13.14], [3.778, 7.097, 14.415], [7.684, 1.991, 15.344], [6.14, 5.846, 12.032], [10.05, 8.452, 17.191], [6.094, 6.86, 17.93]]}, "run_times": ["melt and quench of 2 cells with the learned potential PET-MAD, 64 runs (166 atoms): 2,904 to 7,029 s each on 4 vCPUs (AMD EPYC, Intel Xeon).", "r²SCAN relaxation, 128 runs (166 atoms): 100 to 1,535 s each on 16 vCPUs (AMD EPYC, Intel Xeon).", "HSE06 single point, 4 runs (166 atoms): 404 to 807 s each on 16 vCPUs (AMD EPYC, Intel Xeon)."]}